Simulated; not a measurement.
{"formula": "InGa2Sb3", "space_group": "Cc", "property": "point defect", "of": {"defect": "Si on Ga's site", "site": ["Ga", "4a", 0.0002, 0.4168, -0.0002]}, "method": {"name": "HSE06 supercell at one k-point, with the atoms held where r²SCAN+rVV10 left them after a search in PBEsol, and corrected for its size", "program": "VASP 6.6.1, with our DFT code for the band gap and the permittivities, and pydefect 0.10.1 for the correction", "known_error": "Twenty donors' levels were 0.13 eV from measured ones on average, but the eight deeper than 0.1 eV were 0.3 off and the worst 1.2."}, "notes": ["Charges from +1 to −3 were calculated, in a supercell of 48 atoms whose images lie 11.7 Å apart. There, at one mean-value k-point, away from Γ, VASP relaxed 22 defect structures with PBEsol, and then, with r²SCAN+rVV10, the best at each charge that the defect held. A relaxation stops, often at its first step in the second functional, once it is predicted to gain under 4 meV more in the first or 8 meV in the second, and that gain is counted. One that runs out of steps may have up to 50 meV left. The size correction (after Kumagai and Oba) uses a static permittivity of 14.4 to 15.1 by axis, from our DFT code's perturbation theory with r²SCAN. That functional gives this crystal a direct gap of only 0.32 eV, so the permittivity is a rough one, from a coarse k-mesh that avoids the points of high symmetry. Of two sites it is on the one that is lowest at a charge of +1, by 0.03 eV in PBEsol. Its other charges were started only there, and on another site its levels may differ.", "A shallow level's depth isn't the hybrid's own, since the model takes its mass and permittivity from the study in r²SCAN.", "The remaining notes are on the crystal's structure and ground state.", "The ground state's two gaps alone don't show whether spin–orbit coupling has inverted the bands.", "With spin–orbit coupling a gap in r²SCAN+rVV10 is usually too narrow, unless the bands are inverted, so it needn't be nearer the real one than the gap without."], "caution": "Some of these results are doubtful; see the notes after them.", "structure": {"cell": {"a": 7.64, "b": 13.249, "c": 7.629, "beta": 109.3}, "sites": [["In", "4a", 0, 0.0855, 0], ["Ga", "4a", 0.0002, 0.4168, -0.0002], ["Ga", "4a", 0.4995, 0.246, 0.9993], ["Sb", "4a", 0.3652, 0.4079, 0.1119], ["Sb", "4a", 0.3684, 0.2412, 0.6294], ["Sb", "4a", 0.3898, 0.0817, 0.1312]], "relaxed_in": "r²SCAN+rVV10", "starting_structure": "a calculated one from the Alexandria database"}, "values": {"host_band_gap_eV": 0.64, "stable_charges": [1, 0], "transition_levels": [{"charges": "+1/0", "above_valence_band_eV": 0.64, "below_conduction_band_eV": 0.0, "kind": "shallow donor"}]}, "ground_state": {"method": "r²SCAN+rVV10", "program": "our DFT code", "energy_above_hull_meV_per_atom": 7, "magnetic_order": "none"}, "notes_on_the_results": {"notes": ["VASP then ran HSE06 on two of the defect's structures and on the perfect cell, with the atoms held. Those are the states that were stable in r²SCAN or might become so, and the hybrid hasn't tested any other charge. The valence-band top is the perfect cell's highest level, moved by r²SCAN's step from its k-point to the true top, and the gap of 0.6 eV is HSE06's by our DFT code. These values leave out spin–orbit coupling, which narrows the ground state's gap by 0.22 eV.", "As the Fermi level rises through the gap, the defect's charge goes from +1 to 0. (+1/0) is shallow: no deeper state of its electron was found, and a hydrogen-like model with a calculated band mass of 0.052 free-electron masses binds it by under 0.01 eV. No negative state was found to be stable in the gap.", "Counting from the valence-band top, the study from r²SCAN+rVV10's energies, in the same gap, has (+1/0) shallow, under 0.01 eV from the conduction-band bottom by a hydrogen-like model.", "At a charge of +1, it has 4 Sb at 2.60 to 2.63 Å, where Ga had 4 Sb at 2.65 Å.", "At a charge of −3 at least one starting structure didn't settle, or rearranged the whole cell, and is left out.", "With so narrow a gap in r²SCAN the bands are far from parabolic, so the band mass is rough, and so is a shallow level's depth. Only the nearest neighbours are listed, so longer bonds may be left out.", "The remaining notes are on the crystal's structure and ground state.", "In r²SCAN+rVV10, a gap as narrow as this crystal's is often half the real one, or less."]}, "run_times": {"this_property": ["Our DFT code, r²SCAN single point, 2 runs (12 atoms): 6 s (3×3×3 k-mesh) and 38 s (5×5×5 k-mesh) on 4 vCPUs.", "Our DFT code, r²SCAN single point with band energies, 4 runs (12 atoms, 4×4×4 k-mesh): from 13 s (bands at 4 k-points) to 68 s (bands at 94 k-points) on 4 vCPUs, summing to 1.9 min.", "Our DFT code, HSE06 single point with band energies (12 atoms, 36 k-points, bands at 1 k-point): 3.6 min on 16 vCPUs (Intel Xeon).", "Our DFT code, r²SCAN DFPT permittivity and Born charges with their ground state (12 atoms, 3×3×3 k-mesh): 8.5 min on 4 vCPUs (AMD EPYC 9R45).", "Our DFT code, r²SCAN DFPT Γ-point phonons with their ground state (12 atoms, 3×3×3 k-mesh): 3.0 min on one H100 GPU.", "pydefect, finite-size charge corrections, 24 runs: 2 to 3 s each on 4 vCPUs (AMD EPYC), summing to 56 s.", "Its runs, timed or not, include those on the perfect crystal, and the semilocal search for the defect's structures."]}}